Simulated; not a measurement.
{"formula": "CaPdF4", "space_group": "I4/mcm", "property": "band gap", "method": {"name": "HSE06, without phonons or spin–orbit coupling, but for the values that name the coupling", "program": "dft", "known_error": "We have no test on such crystals, and in our tests on nine compounds of Pd, Pt or Ir without moments, none an oxide, fluoride or chloride, HSE06 missed the measured gap by 0.3 eV on average, either way."}, "notes": ["If this gap lies between the filled and the empty d levels of Pd, excitations within that shell can absorb light far below it.", "Coordinates of k are in the reciprocal axes of the conventional cell."], "caution": "The crystal's structure or ground state is in some doubt; see the notes after the results.", "values": {"band_gap_eV": 3.43, "gap_type": "direct", "valence_top_at": "zone-boundary point k = (0.5, 0.5, 0)", "conduction_bottom_at": "zone-boundary point k = (0.5, 0.5, 0)", "least_direct_gap_eV": 3.43, "band_gap_with_spin_orbit_eV": 3.4}, "structure": {"cell": {"a": 5.529, "c": 10.527}, "sites": [["Ca", "4a", 0, 0, 0.25], ["Pd", "4d", 0, 0.5, 0], ["F", "16l", 0.1766, 0.6766, 0.136]], "relaxed_in": "r²SCAN", "starting_structure": "a calculated one from the Materials Project"}, "ground_state": {"method": "r²SCAN", "program": "dft", "energy_above_hull_meV_per_atom": 8, "band_gap_eV": 1.48, "magnetic_order": "none"}, "notes_on_the_results": {"notes": ["The valence bands are as high at the zone-boundary point k = (0, 0, 1), to within 0.01 eV.", "The gap with spin–orbit coupling is HSE06's, less the 0.03 eV that the coupling takes from the gap in r²SCAN on this structure.", "The remaining notes are on the crystal's structure and ground state.", "Learned potentials relaxed some other structures of this formula and put them higher, and DFT didn't calculate them, so one may still be lower."]}, "run_times": {"this_property": ["HSE06 single point with band energies (12 atoms, 5×5×5 k-mesh, bands at 2 k-points): 58 s on 16 vCPUs (AMD EPYC).", "r²SCAN+SOC single point with band energies (12 atoms, 75 k-points, with a search for the band edges): 23 s on 16 vCPUs (Intel Xeon).", "Together these used 22 vCPU-minutes.", "Of these, the runs added for a study of the band edges with spin–orbit coupling used 6.1 vCPU-minutes."]}}